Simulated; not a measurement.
{"formula": "V5Si3", "space_group": "P6_3/mcm", "property": "magnetic moments under pressure", "method": {"name": "r²SCAN, from cells of slightly less and more volume with the shape and atoms relaxed, at 0 K", "program": "dft", "known_error": "In our tests of r²SCAN on three strongly magnetic metals, the net moment's fall with pressure was within 12% of the measured one in two of them, but three times too small in YFe₂, and in 29 crystals whose d ln m/d ln V was 1 or more, another meta-GGA found no magnetic order in half, and typically differed by a factor of two in the rest."}, "notes": ["The remaining notes are on the crystal's structure and ground state.", "A real form can lie above another if it is made at high pressure or temperature. DFT can also misrank two forms, as r²SCAN puts rutile above anatase, and hcp Co above bcc.", "r²SCAN can give a metal moments that are too large, or that the real one lacks, and can choose the wrong order."], "caution": "Some of these results are doubtful; see the notes after them.", "values": {"log_moment_slope_with_log_volume": 4.58, "hydrostatic_bulk_modulus_GPa": 178}, "structure": {"cell": {"a": 7.105, "c": 4.802}, "sites": [["V", "4d", "1/3", "2/3", 0], ["V", "6g", 0.2463, 0, 0.25], ["Si", "6g", 0.6047, 0, 0.25]], "relaxed_in": "r²SCAN", "starting_structure": "a calculated one from the Materials Project"}, "ground_state": {"method": "r²SCAN", "program": "dft", "energy_above_hull_meV_per_atom": 45, "magnetic_order": "ferrimagnetic", "kind_of_order_is_decided_in_this_method": false}, "notes_on_the_results": {"notes": ["With 2% less and more volume (steps of 0.02 in ln V), and the shape and atoms relaxed, in the same magnetic order, the pressure changes by +3.74 and −3.39 GPa, which is a bulk modulus of 178 GPa. Each 1% of volume changes a by 0.32% and c by 0.37%.", "The integral of the spin density's size, which is 0.43 μB per atom, changes by −9.09% when squeezed and by +9.22% when stretched, so d ln m/d ln V is 4.58. The net moment changes by −0.123 and +0.115 μB per formula unit.", "Its elastic constants didn't settle whether the structure is mechanically stable, and these results are for it with its symmetry kept.", "The remaining notes are on the crystal's structure and ground state.", "The crystal lies 45 meV per atom above another structure of this formula, a measured one (COD 1539602) in space group I4/mcm.", "The magnetic order is undecided, since the lowest states are too close to rank with confidence."]}, "run_times": {"this_property": ["r²SCAN relaxation in a fixed cell, 5 runs (16 atoms, 490 k-points, spin-polarised): from 34 s (1 step) to 2.2 min (4 steps) on 16 vCPUs, summing to 6.4 min."]}}